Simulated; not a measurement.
{"formula": "BaSr3Cu8(BO3)8", "space_group": "P222", "property": "band gap", "method": {"name": "HSE06, without phonons or spin–orbit coupling", "program": "dft", "known_error": "In our tests on nine magnetic oxides of copper, HSE06's gap was always wider than the measured one, by 1.4 eV on average."}, "notes": ["Whether the gap is direct is left open, since the calculated cell is nearly 2 copies of a smaller one, whose bands it folds together.", "Excitations within a partly filled d shell can absorb light far below this gap.", "The remaining notes are on the crystal's structure and ground state.", "r²SCAN can choose the wrong magnetic order, or give one to a crystal that really has none."], "structure": {"cell": {"a": 6.828, "b": 9.017, "c": 9.027}, "sites": [["Ba", "1a", 0, 0, 0], ["Sr", "1b", 0.5, 0, 0], ["Sr", "1g", 0, 0.5, 0.5], ["Sr", "1h", 0.5, 0.5, 0.5], ["Cu", "4u", 0.2333, 0.3865, 0.8842], ["Cu", "4u", 0.2831, 0.1157, 0.3859], ["B", "4u", 0.2496, 0.297, 0.2051], ["B", "4u", 0.2656, 0.2062, 0.7024], ["O", "4u", 0.2221, 0.4016, 0.0979], ["O", "4u", 0.2469, 0.3552, 0.67], ["O", "4u", 0.2593, 0.1755, 0.8519], ["O", "4u", 0.257, 0.3292, 0.3545], ["O", "4u", 0.2677, 0.1478, 0.1743], ["O", "4u", 0.2918, 0.0989, 0.5977]], "relaxed_in": "r²SCAN", "starting_structure": "a calculated one from the Materials Project"}, "values": {"band_gap_eV": 3.84, "gap_type": null, "least_direct_gap_eV": null, "sizes_of_the_largest_moments_within_atomic_spheres_μB": {"Cu": 0.72}}, "ground_state": {"method": "r²SCAN", "program": "dft", "energy_above_hull_meV_per_atom": 36, "band_gap_eV": 1.5, "magnetic_order": "antiferromagnetic"}, "run_times": {"this_property": ["HSE06 single point with band energies (44 atoms, 3×3×3 k-mesh, bands at 10 k-points, spin-polarised): 3.1 min on 32 vCPUs (AMD EPYC)."]}}